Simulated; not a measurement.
{"formula": "Pd4Ag", "space_group": "Immm", "property": "magnetic ordering temperature, exchange couplings and magnons", "method": {"name": "r²SCAN linear response, with a classical Monte Carlo", "program": "The DFT code and UppASD 6.0.2"}, "notes": ["The spins are turned slightly, with all the electrons free to relax, and the energy is mapped on E = −Σ J e·e over pairs of unit vectors, so a positive J favours parallel spins.", "The Curie–Weiss temperature is much rougher than an ordering temperature, and can have the wrong sign where couplings compete.", "A coupling's neighbours are the number of such pairs that an atom of its first site has, on average.", "An element's sites are numbered as they come in the structure."], "caution": "Some of these results are doubtful; see the notes after them.", "structure": {"cell": {"a": 2.789, "b": 3.939, "c": 13.995}, "sites": [["Pd", "4i", 0, 0, 0.2014], ["Pd", "4i", 0, 0, 0.3978], ["Ag", "2a", 0, 0, 0]], "relaxed_in": "r²SCAN", "starting_structure": "a calculated one from the Alexandria database"}, "values": {"curie_temperature_K": 213, "mean_field_temperature_K": 274, "curie_weiss_temperature_K": 274, "model_keeps_the_order": true, "magnon_bandwidth_meV": 660, "spin_wave_stiffness_meV_Å2": 700, "exchange_stiffness_pJ_per_m": 4.3, "mean_spins_with_what_they_induce_μB": {"Pd1": 0.35, "Pd2": 0.24}, "chief_couplings": [{"pair": "Pd1–Pd2", "distance_Å": 2.75, "neighbours": 1, "J_meV": 4.61}, {"pair": "Pd1–Pd2", "distance_Å": 2.78, "neighbours": 4, "J_meV": 5.17}, {"pair": "Pd1–Pd1", "distance_Å": 2.77, "neighbours": 4, "J_meV": 7.42}, {"pair": "Pd1–Pd1", "distance_Å": 2.79, "neighbours": 2, "J_meV": 5.46}, {"pair": "Pd2–Pd2", "distance_Å": 2.79, "neighbours": 2, "J_meV": 5.98}, {"pair": "Pd2–Pd2", "distance_Å": 2.86, "neighbours": 1, "J_meV": 7.87}]}, "ground_state": {"method": "r²SCAN", "program": "dft", "energy_above_hull_meV_per_atom": 17, "magnetic_order": "ferromagnetic", "kind_of_order_is_decided_in_this_method": false}, "notes_on_the_results": {"notes": ["In this calculation it is a metal.", "All of one atom's couplings add up to: Pd1 +82.6, Pd2 +52.4 meV. The model fades them out between 12 and 24 Å, and each sum is of the faded ones, though the chief couplings are given whole.", "In the model this order is stable against every small turn, so no spiral, canting or other order lies lower.", "Moments this small change their size as they turn, which the model leaves out, so the temperatures may be wrong by a factor of two or more.", "The magnons are from linear spin-wave theory without anisotropy. Their stiffness is the geometric mean of three principal values that run from 490 to 1000 meV Å². The higher magnons would be broadened by the electrons' spin flips. The model holds these small moments at a fixed size, so its magnons may be far off.", "The response is on a k-mesh of 1,620 points, with a smearing of 0.1 eV.", "A metal's distant couplings converge slowly. In our test on 142 metals of up to 16 atoms, by the force theorem, a k-mesh 1.5 times as fine, with the couplings faded out by 36 Å, changed the mean-field temperature by a median 1%. It changed those stiffnesses and magnon speeds that we would give as values by a median 3%, and one in ten by over 14%, and it reversed the order's stability against small turns in 9 of the metals.", "The remaining notes are on the crystal's structure and ground state.", "The magnetic order is undecided, since the lowest states are too close to rank with confidence. DFT often gives a metal weak moments that the real one lacks, so this one's may not be real."]}, "run_times": {"this_property": ["r²SCAN single point (5 atoms, 240 k-points, spin-polarised, light settings): 8 s on 4 vCPUs (AMD EPYC).", "r²SCAN single point with exchange couplings (5 atoms, 1,620 k-points, spin-polarised): 7.5 min on 16 vCPUs (Intel Xeon).", "UppASD, classical Heisenberg Monte Carlo temperature scan with the model's ground state and spin waves (4 spins and 6,069 couplings per cell, supercells of some thousands of spins): 9.9 min on 4 vCPUs (AMD EPYC).", "Together these used 2.7 vCPU-hours."]}}